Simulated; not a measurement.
{"formula": "C20H40Ag2N2O6S8", "space_group": "P-1", "property": "refractive index and optical absorption", "method": {"name": "r²SCAN+rVV10 by independent particles, moved to HSE06's gap, without excitons, local fields, phonons or spin–orbit coupling", "program": "dft", "known_error": "In our tests on three crystals of molecules or rare-gas atoms the refractive index was 6 to 9% too high, partly because their relaxed cells are denser than the measured ones."}, "notes": ["The onsets rest on HSE06's gap, which is too narrow in such crystals, and leave out excitons, which lower a real edge and so take back much of that error, or reverse it. In our two tests, that gap lay 0.3 and 0.4 eV above the measured edge of absorption.", "Coordinates of k are in the reciprocal axes of the conventional cell.", "The remaining notes are on the crystal's structure and ground state.", "r²SCAN+rVV10 puts Cu's and Ag's filled d levels too high, so such a compound's gap is typically 0.6 to 1.1 eV too narrow, and can close."], "values": {"refractive_index_at_long_wavelengths": 1.78, "electronic_permittivity": 3.17, "refractive_index_at_589_nm": 1.81, "refractive_index_at_589_nm_by_polarisation": {"at 42° from c": 1.77, "at 39° from b": 1.8, "at 30° from a": 1.86}, "birefringence_at_long_wavelengths": 0.081, "birefringence_at_589_nm": 0.087, "abbe_number": 39, "onset_of_direct_absorption_at_1_per_μm_eV": 4.53, "onset_above_band_gap_eV": 0.18, "onset_of_direct_absorption_at_10_per_μm_eV": 5.8, "direct_absorption_at_589_nm_per_μm": 0, "efficiency_of_an_ideal_solar_cell_0.5_μm_thick_by_direct_absorption_percent": 0.0}, "structure": {"cell": {"a": 8.906, "b": 9.429, "c": 11.041, "alpha": 109.22, "beta": 95.22, "gamma": 117.49}, "sites": [["Ag", "2i", 0.1647, 0.2959, 0.2906], ["C", "2i", 0.0555, 0.4761, 0.6672], ["C", "2i", 0.1333, 0.3812, 0.7108], ["C", "2i", 0.1538, 0.254, 0.5967], ["C", "2i", 0.164, 0.5678, 0.1656], ["C", "2i", 0.2485, 0.4967, 0.0688], ["C", "2i", 0.2848, 0.2048, 0.0038], ["C", "2i", 0.2866, 0.0406, 0.3741], ["C", "2i", 0.3819, 0.1159, 0.0295], ["C", "2i", 0.4096, 0.1177, 0.1681], ["C", "2i", 0.41, 0.2262, 0.4823], ["O", "2i", 0.1502, 0.9575, 0.6917], ["O", "2i", 0.2937, 0.8386, 0.5989], ["O", "2i", 0.4366, 0.1148, 0.7395], ["N", "2i", 0.2934, 0.9696, 0.6765], ["H", "2i", 0.0296, 0.16, 0.5166], ["H", "2i", 0.0458, 0.3023, 0.7566], ["H", "2i", 0.068, 0.6164, 0.4142], ["H", "2i", 0.1466, 0.5716, 0.6341], ["H", "2i", 0.1099, 0.6303, 0.1236], ["H", "2i", 0.1448, 0.1274, -0.0035], ["H", "2i", 0.1484, 0.3846, 0.9776], ["H", "2i", 0.1694, 0.9698, 0.4026], ["H", "2i", 0.1988, 0.1836, 0.6358], ["H", "2i", 0.2607, 0.476, 0.7876], ["H", "2i", 0.2613, 0.6668, 0.2625], ["H", "2i", 0.2943, 0.2168, 0.9095], ["H", "2i", 0.3081, 0.98, 0.9526], ["H", "2i", 0.3361, 0.6009, 0.0418], ["H", "2i", 0.3581, 0.9711, 0.361], ["H", "2i", 0.4519, 0.2182, 0.5749], ["H", "2i", 0.4689, 0.0409, 0.1746], ["H", "2i", 0.4963, 0.2527, 0.2447], ["H", "2i", 0.5129, 0.1792, 0.0147], ["H", "2i", 0.4719, 0.704, 0.5454], ["S", "2i", 0.0138, 0.6072, 0.8068], ["S", "2i", 0.2023, 0.0225, 0.2099], ["S", "2i", 0.3194, 0.3672, 0.523], ["S", "2i", 0.3795, 0.4248, 0.1376]], "relaxed_in": "r²SCAN+rVV10", "starting_structure": "a measured one from the Crystallography Open Database"}, "ground_state": {"method": "r²SCAN+rVV10", "program": "dft", "energy_above_hull_meV_per_atom": 229, "magnetic_order": "none"}, "notes_on_the_results": {"notes": ["Every transition is moved up by 1.08 eV, which makes the least direct gap 4.38 eV, as in HSE06. The band gap in HSE06 is 4.35 eV, and without phonons nothing is absorbed between the two.", "The transition across r²SCAN+rVV10's least direct gap, at a point near k = (0.03, −0.03, 0.39), is forbidden or nearly so: its Kane energy 2|p|²/m is under 0.01 eV. The first transition at that point whose mean Kane energy is 1 eV or more lies 2.00 eV higher.", "Some polarisation reaches 1 per μm at 4.44 eV, and at 5.20 eV all of them do, a spread of 0.76 eV. The first polarisation lies at 41° from a and the last at 40° from c, 81° apart. In between, the strongest absorption falls back to 0.01 per μm, at 4.72 eV.", "Up to 11 eV, the mean ε₂, smoothed by 0.1 eV, has peaks of 1.0 at 5.9 eV and 3.7 at 6.6 eV."]}, "run_times": {"this_property": ["HSE06 single point with band energies (78 atoms, 8 k-points, bands at 6 k-points): 56 s on 32 vCPUs (Intel Xeon).", "r²SCAN+rVV10 single point with independent-particle optics (78 atoms, 36 k-points, 309 bands, k·p interpolation between the k-points): 2.5 min on 16 vCPUs (Intel Xeon).", "r²SCAN+rVV10 single point with independent-particle optics (78 atoms, 36 k-points, 1 k-point for the optics, 108 empty bands): 1.9 min on 16 vCPUs (Intel Xeon).", "Together these used 1.7 vCPU-hours."]}}